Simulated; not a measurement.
{"formula": "Ag6CrSiO8", "space_group": "I4_1/amd", "property": "surface energy and work function", "of": {"face": "(0 0 1)", "termination": "half a plane of Ag, with 4 O at 1.34 Å beneath it as cut"}, "method": {"name": "r²SCAN on a slab", "program": "dft", "known_error": "In our r²SCAN tests, work functions were 0.2 eV too low on average and up to 0.7 (37 faces of 16 crystals), and five elements' mean surface energies within 21% of measurement; compounds' are untested."}, "notes": ["The surface stress is rough: in our test on one face of a metal, it went from 0.8 to 1.9 N/m with the mesh and the thickness.", "The cut leaves half of one plane on each side, and a face that ends in a whole plane can have very different values.", "The cut breaks 16.6 Ag–O (2.19 to 2.47 Å) and 8.3 Ag–Ag (3.04 Å) bonds per nm², for the two new faces together.", "The slab is bare and stoichiometric. A learned potential (PET-OMat) chose its cut and starting positions, from which r²SCAN relaxed it. A reconstruction may have been missed, and no other thickness was tried."], "caution": "Some of these results are doubtful; see the notes after them.", "values": {"surface_energy_J_per_m2": 0.83, "work_function_eV": null, "tensile_surface_stress_averaged_over_directions_N_per_m": -0.9, "outer_atoms_move_out_from_slab_middle_A": {"Ag": -0.47}}, "structure": {"origin_choice": 2, "cell": {"a": 6.952, "c": 18.215}, "sites": [["Ag", "8e", 0, 0.25, 0.1386], ["Ag", "16f", 0.2927, 0, 0], ["Cr", "4a", 0, 0.75, 0.125], ["Si", "4b", 0, 0.25, 0.375], ["O", "16h", 0, 0.0544, 0.9261], ["O", "16h", 0, 0.0562, 0.3234]], "relaxed_in": "r²SCAN", "starting_structure": "a calculated one from the Materials Project", "slab": {"atoms": 64, "thickness_A": 18.2, "surface_cell": {"a": 6.95, "b": 6.95, "gamma": 90.0}}}, "ground_state": {"method": "r²SCAN", "program": "dft", "energy_above_hull_meV_per_atom": 0, "magnetic_order": "none"}, "notes_on_the_results": {"notes": ["The crystal has next to no gap, but the slab has one of 0.25 eV, and its Fermi level is taken at the middle of that. So its levels are unreliable, and aren't given as values.", "Relaxing moves O atoms by up to 1.7 Å, so the values are of a face that has rearranged, and may no longer end as it was cut.", "Another cut of this face gives 0.81 J/m², as the mean of its two sides.", "The remaining notes are on the crystal's structure and ground state.", "The ground state's bands, in r²SCAN, touch or overlap only slightly, and that functional can close a real gap."]}, "run_times": {"this_property": ["The learned potential PET-OMat, first guess at the structure, which DFT may not use (32 atoms): 15 s on 4 vCPUs (AMD EPYC).", "The learned potential PET-OMat, screening and relaxations of candidate slabs, 5 runs: from 95 s (at most 112 atoms, 1 face) to 20 min (at most 177 atoms, 6 faces) on 16 vCPUs, summing to 40 min.", "r²SCAN relaxation in a fixed cell, 5 runs (cell with vacuum): from 2.1 min (64 atoms, 36 k-points, 6 steps) to 4.0 min (64 atoms, 36 k-points, 5 steps) on 16 vCPUs, summing to 14 min.", "r²SCAN single point, 8 runs: from 22 s (32 atoms, 8×8×8 k-mesh) to 3.2 min (64 atoms, 64 k-points, cell with vacuum) on 16 vCPUs, summing to 14 min.", "r²SCAN single point with band energies, 3 runs (cell with vacuum): from 1.7 min (64 atoms, 64 k-points, bands at 16 k-points) to 3.1 min (64 atoms, 64 k-points, bands at 15 k-points) on 16 vCPUs (AMD EPYC), summing to 7.0 min.", "Together these used 20 vCPU-hours.", "These runs were for 5 cuts of its faces together."]}}